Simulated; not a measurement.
{"formula": "TiMnCo2Pt2Al2", "space_group": "P-4m2", "property": "plasma frequency and Fermi velocity", "method": {"name": "r²SCAN", "program": "The DFT code and BoltzTraP2 26.3.1", "known_error": "In our tests on 28 metals, its plasma frequencies missed the measured ones by 13% in the median and were mostly too high, most of all in the magnets Fe and FeSn, at 1.7 and 2.6 times the measured."}, "notes": ["BoltzTraP2 interpolated the bands from 189 irreducible k-points. The sums over the Fermi surface are at 300 K, without spin–orbit coupling. The plasma frequency is Drude's, unscreened. All electrons are taken to have one mean free path λ, which isn't calculated. Correlations that make electrons heavier are left out.", "These are the figures of the magnetic order that is given, and can change much with that order.", "The remaining notes are on the crystal's structure and ground state.", "r²SCAN can give a metal moments that are too large, or that the real one lacks, and can choose the wrong order."], "values": {"plasma_frequency_eV": 3.38, "rms_fermi_velocity_1e5_m_per_s": 4.84, "resistivity_times_mean_free_path_1e-16_ohm_m2": 22.2, "lowest_plasma_frequency_eV": 3.06, "highest_plasma_frequency_eV": 3.54, "resistivity_times_mean_free_path_along_best_axis_1e-16_ohm_m2": 21.3, "resistivity_times_mean_free_path_along_worst_axis_1e-16_ohm_m2": 24.3, "spin_polarisation_of_current_percent": 100}, "structure": {"cell": {"a": 4.274, "c": 5.985}, "sites": [["Ti", "1a", 0, 0, 0], ["Mn", "1c", 0.5, 0.5, 0.5], ["Co", "2g", 0, 0.5, 0.2528], ["Pt", "2g", 0, 0.5, 0.7556], ["Al", "1b", 0.5, 0.5, 0], ["Al", "1d", 0, 0, 0.5]], "relaxed_in": "r²SCAN", "starting_structure": "a calculated one from the Open Quantum Materials Database"}, "ground_state": {"method": "r²SCAN", "program": "dft", "energy_above_hull_meV_per_atom": 0, "magnetic_order": "ferromagnetic"}, "notes_on_the_results": {"notes": ["The plasma frequency is 3.54 eV in the ab plane and 3.06 along c, with a root mean square of 3.38.", "The resistivity times λ is 21.3 × 10⁻¹⁶ Ω m² in the ab plane and 24.3 along c, with a harmonic mean of 22.2.", "The mean plasma frequency is 3.38 eV for the majority spin and 0.00 eV for the minority spin, which add in squares. In these sums the two spins have 0.26 and 0.00 states per eV and atom. With one relaxation time, the current's spin polarisation is 100%, in favour of the majority spin."]}, "run_times": {"this_property": ["r²SCAN single point with band energies, 3 runs (8 atoms, 768 k-points, spin-polarised): from 19 s (bands at 75 k-points) to 29 s (bands at 320 k-points) on 16 vCPUs (AMD EPYC), summing to 68 s.", "BoltzTraP2, band interpolation and Boltzmann transport, 2 runs (8 atoms, 7 bands): 6 s (75 irreducible k-points) and 6 s (189 irreducible k-points) on 4 vCPUs (AMD EPYC).", "Together these used 19 vCPU-minutes."]}}